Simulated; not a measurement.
{"formula": "TlCu2Te2", "space_group": "I4/mmm", "property": "optical response and colour of a metal", "method": {"name": "r²SCAN", "program": "dft", "known_error": "In our tests on 21 metals, its reflectance near 633 nm missed the measured one by 4 percentage points in the median, but by 19 to 28 in copper, TiN and AuAl₂, and in an earlier test by 38 in VN."}, "notes": ["The spectrum is that of independent particles, without local fields or spin–orbit coupling. The free electrons' damping isn't calculated, but taken as 0.1 eV. The transitions between bands are smeared by 0.1 eV, and their lifetimes, which would smooth peaks and dips, are left out.", "A reflectance is a flat surface's at normal incidence, and the colour is that of its mirror reflection in daylight. They and ε are means over polarisations. The film is free-standing and has that mean ε, and the sunlight is AM1.5G. The sphere is far smaller than the wavelength, and a value for a range is a mean over photon energy.", "r²SCAN puts the filled d bands of Cu too high, so any transitions from them begin too low, in a true metal by some tenths of an eV.", "The lowest plasmon is taken as the first energy at which ε₁ rises through zero with an ε₂ under 2, or under 5 if that zero is sharp. The strongest peak of energy loss can lie far higher."], "values": {"unscreened_plasma_energy_of_free_electrons_eV": 3.37, "least_unscreened_plasma_energy_over_polarisations_eV": 1.76, "polarisation_of_plasmon_and_onset": "across c", "lowest_plasmon_eV": 1.51, "interband_onset_eV": null, "width_of_clear_window_above_plasmon_eV": 0.0, "reflectance_percent": {"450 nm": 44, "550 nm": 35, "633 nm": 28, "650 nm": 26}, "permittivity_at_633_nm": {"ε1": 11, "ε2": 2.4}, "interband_ε2": {"0.5 eV": 22, "0.75 eV": 21, "1 eV": 7.7, "1.25 eV": 3.4, "1.5 eV": 1.4, "2 eV": 2.9, "3 eV": 18, "5 eV": 9.0}, "colour_CIELAB": {"L*": 66, "a*": -3, "b*": -11, "C*": 12}, "sunlight_absorbed_by_an_opaque_piece_percent": 58, "daylight_through_a_10_nm_film_percent": 44, "width_of_hyperbolic_range_eV": 0.19, "absorption_of_a_small_sphere_in_water_um2_per_um3": {"400 to 700 nm": 6.8, "700 to 1350 nm": 13}, "mean_interband_ε2_from_800_to_2500_nm": 11}, "structure": {"cell": {"a": 4.013, "c": 15.53}, "sites": [["Tl", "2a", 0, 0, 0], ["Cu", "4d", 0, 0.5, 0.25], ["Te", "4e", 0, 0, 0.3578]], "relaxed_in": "r²SCAN", "starting_structure": "a calculated one from the Materials Project"}, "ground_state": {"method": "r²SCAN", "program": "dft", "energy_above_hull_meV_per_atom": 0, "magnetic_order": "none"}, "notes_on_the_results": {"notes": ["The free electrons' plasma energy is 3.37 eV (3.9 across c and 1.8 along c). The plasmon is given for light polarised across c, where the crystal conducts best. With the transitions between bands, the lowest plasmon lies at 1.51 eV, where that polarisation's ε₁ rises through zero and ε₂, with the free electrons' part, is 1.5. By axis, the lowest plasmons are: 1.51 eV across c and 4.43 eV (a zero at 0.30 eV is too damped) along c.", "Up to 8 eV, the mean ε₂ of the transitions between bands has local peaks of 24 at 0.6 eV, 18 at 3.0 eV and 9.8 at 5.2 eV. For light polarised across c, the ε₂ of the transitions between bands is already over 1 at 0.3 eV, the lowest energy that is looked at, so no onset is given. It is over 1 at the plasmon, so no clear window, in which it would stay under 1, opens there.", "At 633 nm, by axis, ε is 7.3 + 2.0i across c and 20 + 3.1i along c. Depending on the polarisation, it reflects 22% across c and 40% along c, a contrast of 18 points.", "Between 0.5 and 5 eV, a small sphere of it in water absorbs with its most prominent peak at 1.37 eV, where its cross-section for each volume is 48 μm² per μm³ and ε is −3.3 + 2.1i for the polarisation that absorbs most. The sphere's plasmon needs ε₁ near −3.5 and a small ε₂.", "From 1.24 eV to 1.43 eV the crystal is hyperbolic: ε₁ is negative for one polarisation and positive for another, and in both larger in size than ε₂. The loss matters least at 1.31 eV, where ε is −5.0 + 2.6i across c and 6.7 + 3.3i along c. Its lower end is set by the positive ε₁, and just beyond it ε is 5.5 + 5.8i along c. Its upper end is set by the negative ε₁, and just beyond it ε is −1.5 + 1.7i across c."]}, "run_times": {"this_property": ["r²SCAN single point with independent-particle optics (5 atoms, 512 k-points, 36 empty bands): 11 min on 4 vCPUs (AMD EPYC)."]}}